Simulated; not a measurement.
{"formula": "Ba3Ta2VO9", "space_group": "P-3m1", "property": "lattice thermal conductivity", "of": {"temperature_K": 300}, "method": {"name": "the phonons' Boltzmann equation with three-phonon, four-phonon and isotope scattering but none by spins, and wave-like tunnelling between branches, on forces from r²SCAN+U", "program": "The DFT code, phono3py 4.13 and FourPhonon 1.3, with our own scripts for the force constants", "known_error": "In our test of r²SCAN near 300 K on 44 crystals that are bonded in three dimensions, it lay typically 13% above single crystals' measured values and 50% above polycrystals', and one in ten was off by a factor of 2. None of those was a metal or a magnet, or held hydrogen."}, "notes": ["Ta and V are ordered here on sites with like surroundings, over which a real sample may mix them at random. The conductivity is the ordered model's. Scattering by disorder is left out, so the disordered alloy's may be several times lower, above all where it mixes unlike masses.", "The conductivity is a mean over directions, for the perfect lattice as it is at 0 K, whether or not that survives to this temperature.", "The force constants were fitted to the forces in 44 randomly displaced supercells, with Born charges found by perturbation theory with PBEsol+U, on the crystal as relaxed in that, with a U of 2.4 eV on V.", "The strongest bonds set the cubic forces' share, which says little of a loosely held atom.", "The carriers' medians are weighted by the heat that each mode carries, and that of the free path needn't be the product of the other two. These medians follow whichever modes still carry the heat, so more scattering can raise them.", "Branches are counted from the lowest at each wavevector.", "The phonons' mesh has 567 wavevectors, and a listed mode's share of the heat is that of all its equivalent wavevectors together. The modes nearest Γ also stand for the longer waves that the mesh misses, so their shares, and those of the lowest frequencies, depend on the mesh.", "Tunnelling between branches is in the conductivity, and is left out of the shares of the heat and of the medians.", "An element's sites are numbered in the order in which the structure lists them.", "The heat capacity and the diffusivity too are the vibrations' alone.", "Wavevectors q are in the reciprocal axes of the conventional cell.", "The values leave out spin–orbit coupling.", "The remaining notes are on the crystal's structure and ground state.", "In our tests on oxides, the gap in r²SCAN with a U missed measured ones by 0.5 eV on average, and was about as often too wide as too narrow.", "r²SCAN+U can choose the wrong magnetic order, or give one to a crystal that really has none."], "caution": "The crystal's structure or ground state is in some doubt; see the notes after the results.", "structure": {"cell": {"a": 5.782, "c": 7.11}, "sites": [["Ba", "1a", 0, 0, 0], ["Ba", "2d", "1/3", "2/3", 0.3376], ["Ta", "2d", "1/3", "2/3", 0.8248], ["V", "1b", 0, 0, 0.5], ["O", "3e", 0.5, 0, 0], ["O", "6i", 0.1719, 0.8281, 0.6756]], "relaxed_in": "r²SCAN+U (U = 1 eV on V)", "starting_structure": "a calculated one from the Alexandria database"}, "values": {"conductivity_W_per_m_K": 7.2, "conductivity_by_axis_W_per_m_K": {"a": 7.6, "b": 7.6, "c": 6.5}, "isotopically_pure_conductivity_W_per_m_K": 7.3, "conductivity_in_100_nm_grains_W_per_m_K": 4.8, "conductivity_by_axis_within_one_100_nm_grain_W_per_m_K": {"a": 5.1, "b": 5.1, "c": 4.2}, "frequency_below_which_heat_is_carried_in_100_nm_grains_cm-1": {"50%": 99, "90%": 325}, "percent_of_heat_by_the_lowest_three_branches_in_100_nm_grains": 47, "lattice_thermal_diffusivity_mm2_per_s": 2.9, "isochoric_heat_capacity_MJ_per_m3_K": 2.45, "heat_carriers": {"median_free_path_nm": 44, "median_speed_km_per_s": 2.8, "median_lifetime_ps": 13, "percent_of_heat_capacity_that_carries_half_the_heat": 0.84}, "frequency_below_which_heat_is_carried_cm-1": {"50%": 64, "90%": 292}, "percent_of_heat_by_frequency_cm-1": {"0 to 50": 37, "50 to 100": 30, "100 to 150": 12, "150 to 200": 5, "200 to 250": 4, "250 to 300": 4, "300 to 350": 4, "over 350": 4}, "percent_of_heat_by_branch": {"1": 18, "2": 21, "3": 26, "4": 1, "5": 1, "6": 1, "7 to 45": 32}, "modes_that_carry_the_most_heat": [{"branch": 3, "at": "q = (1/9, 0, 0)", "equivalent_wavevectors": 6, "frequency_cm-1": 43, "speed_km_per_s": 5.7, "lifetime_ps": 46, "percent_of_heat": 8.5}, {"branch": 2, "at": "q = (1/9, 0, 0)", "equivalent_wavevectors": 6, "frequency_cm-1": 26, "speed_km_per_s": 3.3, "lifetime_ps": 63, "percent_of_heat": 4.0}, {"branch": 1, "at": "q = (1/9, 0, 0)", "equivalent_wavevectors": 6, "frequency_cm-1": 25, "speed_km_per_s": 3.3, "lifetime_ps": 54, "percent_of_heat": 3.4}, {"branch": 3, "at": "q = (0, 0, 1/7)", "equivalent_wavevectors": 2, "frequency_cm-1": 39, "speed_km_per_s": 5.7, "lifetime_ps": 54, "percent_of_heat": 3.3}, {"branch": 3, "at": "q = (1/9, 0, 1/7)", "equivalent_wavevectors": 6, "frequency_cm-1": 57, "speed_km_per_s": 5.4, "lifetime_ps": 23, "percent_of_heat": 3.2}, {"branch": 3, "at": "q = (0, 1/9, 1/7)", "equivalent_wavevectors": 6, "frequency_cm-1": 57, "speed_km_per_s": 5.3, "lifetime_ps": 21, "percent_of_heat": 2.9}, {"branch": 2, "at": "q = (0, 1/9, 1/7)", "equivalent_wavevectors": 6, "frequency_cm-1": 34, "speed_km_per_s": 3.2, "lifetime_ps": 43, "percent_of_heat": 2.0}, {"branch": 3, "at": "q = (1/9, 1/9, 1/7)", "equivalent_wavevectors": 12, "frequency_cm-1": 80, "speed_km_per_s": 4.7, "lifetime_ps": 12, "percent_of_heat": 2.0}], "heat_capacity_weighted_anharmonic_linewidth_percent_of_frequency": 1.3, "cubic_forces_at_classical_thermal_displacements_percent_of_harmonic": 14, "four_phonon_percent_of_heat_carrying_phonons_scattering": 5, "tunnelling_percent_of_conductivity": 5}, "ground_state": {"method": "r²SCAN+U", "program": "dft", "energy_above_hull_meV_per_atom": 0, "magnetic_order": "antiferromagnetic"}, "notes_on_the_results": {"notes": ["The forces are those of the antiferromagnetic state that was calculated, at 0 K. Its spins then have less symmetry than the crystal, so the fit averages the force constants over their domains, and misses the harmonic forces by 0.9%. Heat that the spins carry is left out, and so is their scattering of phonons. That scattering would lower the lattice's part, above all where the spins are disordered. In our test at 300 K, MnF₂, MnO and MnTe, and NiO and Fe₂O₃ with a U, came out at 0.7 to 1.4 times their measured conductivities, but Cr₂O₃ at 3.4 times.", "The conductivity would be 5% higher without four-phonon scattering, and unchanged in the relaxation-time approximation.", "Our own correction for the longest sound waves, which phono3py's mesh samples poorly, gives 14% of the conductivity.", "The grains' walls are taken to scatter every phonon. The conductivity in grains includes 0.39 W/(m K) of tunnelling, which was calculated again with the walls' scattering added to the modes' widths. The values by axis within one grain include tunnelling.", "Tunnelling isn't calculated again for the mean values without four-phonon scattering and with one isotope of each element, but is held at 0.39 W/(m K).", "By the fitted force constants, the lowest optical mode at Γ is 101 cm⁻¹, moving the atoms mostly perpendicular to c, with 87% of its kinetic energy on Ba (87% on Ba2) and 11% on Ta; and the lowest mode of the waves that double the cell, at A, is 63 cm⁻¹, moving the atoms mostly perpendicular to c, with 53% of its kinetic energy on Ba (29% on Ba1 and 23% on Ba2) and 39% on Ta. A mode can be low because its atoms are heavy, so these shares needn't show which atom is held most loosely.", "A separate calculation of its harmonic spectrum, by frozen waves, found no imaginary mode at its own wavevectors.", "The remaining notes are on the crystal's structure and ground state.", "A non-collinear magnetic order, of which none was calculated, is likely to be lower."]}, "run_times": {"this_property": ["Drawing of randomly displaced supercells: 2 s on 4 vCPUs (AMD EPYC).", "r²SCAN+U single point, 48 runs (spin-polarised): from 34 s (90 atoms, 6 k-points) to 3.5 min (150 atoms, 12 k-points) on 16 vCPUs (AMD EPYC), summing to 61 min.", "PBEsol+U single point (30 atoms, 24 k-points, spin-polarised): 26 s on 4 vCPUs (AMD EPYC).", "PBEsol+U single point (30 atoms, 96 k-points, spin-polarised): 24 s on 16 vCPUs (AMD EPYC).", "PBEsol+U relaxation (30 atoms, 24 k-points, spin-polarised, 6 steps): 21 s on 16 vCPUs (AMD EPYC).", "PBEsol+U single point with band energies, 2 runs (30 atoms, 96 k-points, spin-polarised): 47 s (bands at 73 k-points) and 49 s (bands at 65 k-points) on 16 vCPUs (AMD EPYC).", "PBEsol+U DFPT permittivity and Born charges with their ground state (30 atoms, 72 k-points, further k-points of its own for the field's response, spin-polarised): 2.6 min on 16 vCPUs (AMD EPYC).", "phono3py and FourPhonon, phonon Boltzmann transport with three-phonon scattering and randomly sampled four-phonon processes, after a fit of force constants to given forces (15 atoms, 567 three-phonon q-points): 4.4 min on 16 vCPUs (AMD EPYC).", "Together these used 19 vCPU-hours."]}}